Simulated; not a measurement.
{"formula": "Ag3Sn", "space_group": "Pmmn", "property": "dilute substitutional solute", "of": {"solute": "S"}, "method": {"name": "r²SCAN supercell, relaxed in a fixed cell and corrected for its strain", "program": "dft", "known_error": "In pure non-magnetic metals, plain r²SCAN missed 22 measured heats of solution by 0.13 eV on average and up to 0.5, 32 changes of volume by 0.6 Å³ and up to 3.8, with transition metals' the worst, and 18 bindings with a vacancy by 0.07 eV and up to 0.2, and all three heats at saturation were 0.3 to 0.7 eV too high; no compound was checked."}, "notes": ["One atom of S took the place of one of Sn or Ag in a supercell of 48 atoms that repeats every 9.3 Å, and the atoms were relaxed in the fixed cell. Each of three unlike sites was calculated.", "No site between the atoms was calculated. Each relaxation kept its starting symmetry, so a lower form with less would have been missed. Zero-point motion and the entropy of vibrations are left out.", "An element's sites are numbered in the order in which the structure lists them.", "The values leave out spin–orbit coupling.", "The remaining notes are on the crystal's structure and ground state.", "r²SCAN puts grey tin, the reference for Sn, about 0.1 eV per atom too far below white tin, the metal (against the real difference in Mehl et al., arXiv:2010.07168). So a metal's formation energy can be about 0.1 eV too high for each Sn atom, as our fit to measured intermetallics also finds, with a wide scatter. That changes its energy above the hull only where elemental Sn is a competing phase."], "values": {"replaces": "Sn", "heat_of_solution_from_its_element_eV": 0.28, "chemical_potential_of_the_replaced_atom_for_that_heat_from_its_element_eV": 0.0, "heat_of_solution_at_saturation_eV": 1.26, "change_of_volume_Å3_per_solute_atom": -4.1}, "structure": {"origin_choice": 2, "cell": {"a": 4.801, "b": 6.005, "c": 5.219}, "sites": [["Ag", "2a", 0.25, 0.25, 0.1731], ["Ag", "4e", 0.25, 0.0004, 0.6623], ["Sn", "2b", 0.25, 0.75, 0.1679]], "relaxed_in": "r²SCAN", "starting_structure": "a measured one from the Crystallography Open Database"}, "ground_state": {"method": "r²SCAN", "program": "dft", "energy_above_hull_meV_per_atom": 19, "magnetic_order": "none"}, "notes_on_the_results": {"notes": ["Its heat of solution on Sn is 0.28 eV, counted from orthorhombic S₈ (space group Fddd). That is for the growth of the host that favours the solute most, with a chemical potential, counted from the element at 0 K, of 0.00 eV for Sn, in equilibrium with elemental Ag. It would be 0.77 eV on Ag1 and 0.80 eV on Ag2, in the growth that favours each. At saturation the heat on Sn is 1.26 eV, with chemical potentials, counted from the elements at 0 K, of −0.98 eV for S and 0.00 eV for Sn, in equilibrium with elemental Ag and solid SnS from the Materials Project. The higher that is, the less dissolves.", "Relaxing moves the nearest atoms: 12 Ag by 0.01 Å inwards on average. By the cell's stress and the host's bulk modulus, each atom of S would shrink the crystal by 4.1 Å³, or 22% of a mean atom's volume. No moment was put on the solute."]}, "run_times": {"this_property": ["Choice of a supercell: 3 s on 16 vCPUs (Intel Xeon).", "r²SCAN single point, 9 runs: from 12 s (8 atoms, 1,134 k-points) to 4.5 min (48 atoms, 189 k-points) on 16 vCPUs (AMD EPYC), summing to 14 min.", "r²SCAN relaxation in a fixed cell, 6 runs (48 atoms, 18 k-points): from 45 s to 2.0 min (both of those: 4 steps) on 16 vCPUs, summing to 7.2 min.", "Together these used 5.8 vCPU-hours.", "Its runs, timed or not, include those on the perfect crystal, but not any shared ones behind its elements' energies and its competing phases."]}}